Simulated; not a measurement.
{"property": "adsorption energy beyond DFT", "adsorbate": "RuCp2", "adsorbate_name": "bis(cyclopentadienyl)ruthenium", "adsorbate_formula": "C10H10Ru", "surface": "TiN(111), with a full layer of NH in the places of the next N", "series": ["Adsorption of compounds of Ru on TiN(111), with a full layer of NH in the places of the next N, changing the ligands", "Adsorption of the compounds MCp2 on TiN(111), with a full layer of NH in the places of the next N, changing the central atom M", "Adsorption of RuCp2 on NHx-ended nitrides, changing the nitride", "Adsorption of RuCp2 on TiN(111), changing how the surface is ended"], "definition": "The energy of the slab with one adsorbate, less those of the relaxed clean slab and the free adsorbate, so that a negative one means binding. It has no zero-point, thermal or spin–orbit term.", "slab": "The slab was cut from the bulk crystal, with 7 atomic layers, of which 4 are Ti. The lowest 3 are held at the bulk's places. A held layer of O covers its back. Its cell has 48 Ti, 48 N, 12 H and 12 O, and one adsorbate on one side, which is 1.08 per nm².", "structures": "A value beyond DFT is from single points on r²SCAN+rVV10's lattice and structures, and not at its own minimum. The structure with the adsorbate is the lowest found in which it stays whole, from poses that learned potentials proposed. No atom of it is within bonding distance of the surface, and it has no ordinary hydrogen bond.", "methods": {"RPA": "Exact exchange and the RPA's correlation on PBEsol's orbitals, with PAW, cutoffs of 570 eV for the orbitals and 200 eV for the response, and the DFT code's own corrections for that cutoff and for the mesh. It takes the whole slab, without spin, in a cell 28 Å high, with a shifted 2×2 mesh, and the free adsorbate in a box. The slab has Fermi–Dirac smearing of 0.1 eV.", "the functionals": "Plane-wave PAW DFT, with a dipole correction and Gaussian smearing of 0.2 eV, extrapolated to none. r²SCAN+rVV10 relaxed the slabs at a cutoff of 570 eV with a shifted 2×2 mesh, and their energies are single points with a shifted 3×3 mesh. rev-vdW-DF2 and vdW-DF2 each relaxed the lowest structure and its references again, with no search of its own (so a looser form may be lower in it) and with the slab scaled to its own lattice, at 510 eV (570 for vdW-DF2). The free adsorbate is in a box, at Γ with 0.01 eV of smearing, relaxed from a conformer that the learned potential OrbMol chose. The DFT code's cutoffs are the middle of a smooth edge, and its single points have its search for lower electronic states. The slab's runs have no spin, and that with the adsorbate was tested for a magnetic state."}, "known_errors": {"beyond DFT": "This sort of face and adsorbate is unchecked against measurements. In tests of convergence alone, a finer mesh or a higher response cutoff moved the RPA by 0.01 eV (1%) on average.", "the functionals": "This sort of face wasn't checked against measurements. On others r²SCAN+rVV10 mostly bound small adsorbates too strongly, with mean errors of 23% for atoms, radicals and CO on bare metals, 31% for other molecules there and 41% on bare conducting compounds. Against the RPA on its own structures, on Cu, Ru, Mo and TiN, r²SCAN+rVV10 bound molecules more strongly by 0.42 eV on average (44%, in 38 cases), and atoms and radicals by 0.45 eV (12%, in 17). rev-vdW-DF2 did so by 21% and 13%. In 70 random cases, two searches that were at least as thorough as this one differed by over 0.05 eV in five (by up to 1.2 eV, or about 50%), and in a sixth only one of them found a minimum with the molecule whole. So a lower structure is missed in a few per cent or more. In 25 cases, 1.3 to 2 times the area moved the energy by 0.02 eV on average (1%), and 0.19 at most. On ten metallic faces two more held layers moved CO's and O's energies by 0.06 eV on average (2%), and by 0.13 at most."}, "notes": ["The full, ordered layer is an idealised ending."], "adsorption_energy_eV": {"RPA": -0.54, "r²SCAN+rVV10": -0.63, "rev-vdW-DF2": -0.51, "vdW-DF2": -0.52}, "agreement": "All the methods agree on the sign.", "structure": {"about": "In Å, from the slab's nearest atom, with z along the outward normal.", "cell_ang": [[10.347, 0.0, 0.0], [-5.174, 8.961, 0.0], [0.0, 0.0, 31.0]], "adsorbate": ["Ru 1.38 -2.33 3.21", "C 2.27 -3.88 4.46", "C 3.28 -3.32 3.61", "C 2.90 -3.56 2.26", "C 1.66 -4.27 2.27", "C 1.27 -4.47 3.63", "H 2.27 -3.86 5.54", "H 4.17 -2.81 3.94", "H 3.45 -3.26 1.38", "H 1.11 -4.60 1.39", "H 0.38 -4.97 3.97", "C 1.48 -0.18 3.56", "C 0.48 -0.75 4.41", "C -0.52 -1.34 3.59", "C -0.15 -1.14 2.22", "C 1.09 -0.42 2.20", "H 2.37 0.34 3.88", "H 0.49 -0.73 5.49", "H -1.41 -1.84 3.94", "H -0.71 -1.46 1.36", "H 1.63 -0.12 1.32"], "nearest_atoms_of_the_slab": ["H 0.00 0.00 0.00", "H 2.71 -4.70 0.01", "H 2.62 -1.64 0.03", "H 0.12 -3.08 0.03", "H 2.67 1.46 0.03", "H 5.30 -3.10 0.03", "H -2.59 -1.58 0.03", "H 0.04 -6.13 0.03", "N 0.07 -0.09 -1.00", "N 2.66 -4.59 -1.00", "N 2.66 -1.59 -0.98", "N 2.66 1.40 -0.99", "N 0.07 -3.08 -0.98", "N -2.52 -1.59 -0.99", "N 5.24 -3.09 -0.98", "N 0.07 -6.07 -0.98", "Ti 3.52 -3.09 -2.05", "Ti 0.94 -4.58 -2.05", "H 5.23 -6.09 0.03", "H 2.66 -7.57 0.03", "Ti 0.93 -1.58 -2.05", "Ti 0.94 1.40 -2.07", "Ti -1.66 -0.10 -2.07", "H 5.25 -0.11 0.03", "H -2.52 -4.59 0.03", "Ti 3.52 -0.09 -2.05", "Ti -1.65 -3.08 -2.05"]}, "run_times": ["the RPA on PBEsol's orbitals, in the DFT code, 2 runs (120 to 141 atoms): 220 to 234 s each on one H200.", "the RPA on PBEsol's orbitals, for the free adsorbate, in the DFT code (21 atoms): 56 s on one H200."]}